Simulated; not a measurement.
{"formula": "AgSn2Sb3", "space_group": "Cc", "property": "electric field gradients and quadrupole couplings", "method": {"name": "r²SCAN+rVV10", "program": "dft", "known_error": "In our tests on 74 crystals, 83 quadrupole couplings of various elements lay typically 10% from the measured ones, and within 25% four times in five, though small ones can be far off."}, "notes": ["The gradients are for atoms at rest. Vzz is the tensor's principal value of largest size. A coupling is the size of eQVzz/h, for the isotope's tabulated quadrupole moment Q (Stone, IAEA, INDC(NDS)-0833, 2021). A site's number counts its element's sites in the structure's order.", "Spin–orbit coupling is left out, which can move the gradients at and beside Sn and Sb. In our tests it moved some heavy elements' by next to nothing, and Bi's in Bi₂Se₃ by over half."], "caution": "Some of these results are doubtful; see the notes after them.", "values": {"sites": {"Ag": {"Vzz_1e21_V_per_m2": 3.06, "asymmetry": 0.71}, "Sn1": {"Vzz_1e21_V_per_m2": -5.72, "asymmetry": 0.21}, "Sn2": {"Vzz_1e21_V_per_m2": -6.43, "asymmetry": 0.16}, "Sb1": {"Vzz_1e21_V_per_m2": -19.1, "asymmetry": 0.03, "Vzz_axis": "towards a neighbouring Ag", "isotope": "121Sb", "quadrupole_coupling_size_MHz": 250, "highest_NQR_line_MHz": 75.1}, "Sb2": {"Vzz_1e21_V_per_m2": -21.0, "asymmetry": 0.04, "Vzz_axis": "towards a neighbouring Ag", "isotope": "121Sb", "quadrupole_coupling_size_MHz": 276, "highest_NQR_line_MHz": 82.8}, "Sb3": {"Vzz_1e21_V_per_m2": -31.7, "asymmetry": 0.47, "Vzz_axis": "at 30° to its shortest bond (to Ag)", "isotope": "121Sb", "quadrupole_coupling_size_MHz": 417, "highest_NQR_line_MHz": 120}}}, "structure": {"cell": {"a": 7.872, "b": 13.724, "c": 7.896, "beta": 109.16}, "sites": [["Ag", "4a", 0, 0.0844, 0], ["Sn", "4a", 0.0063, 0.2501, 0.5143], ["Sn", "4a", 0.0258, 0.4186, 0.0154], ["Sb", "4a", 0.3671, 0.0812, 0.1329], ["Sb", "4a", 0.3913, 0.2535, 0.6302], ["Sb", "4a", 0.4017, 0.423, 0.1416]], "relaxed_in": "r²SCAN+rVV10", "starting_structure": "a calculated one from the Alexandria database"}, "ground_state": {"method": "r²SCAN+rVV10", "program": "dft", "energy_above_hull_meV_per_atom": 73, "magnetic_order": "none"}, "notes_on_the_results": {"notes": ["By Löwdin's projections, Sb1's p orbital along the axis of Vzz holds 1.34 electrons, and the two across it 1.05 each on average; Sb2's p orbital along the axis of Vzz holds 1.36 electrons, and the two across it 1.05 each on average; Sb3's p orbital along the axis of Vzz holds 1.50 electrons, and the two across it 1.06 each on average. These counts move charge from anions to cations, so they compare only between sites with like neighbours, and to about 0.03 electron. In our tests such counts followed large changes of a gradient, but not always those of about 10%.", "At Ag, Sn1 and Sn2, a coarser mesh of k-points may change the gradient by up to a quarter, or by 0.04 × 10²¹ V/m² where it is small."]}, "run_times": {"this_property": ["r²SCAN+rVV10 single point with electric field gradients, 2 runs (12 atoms): 37 s (240 k-points) and 51 s (8×8×8 k-mesh) on 16 vCPUs (AMD EPYC).", "r²SCAN+rVV10 single point (12 atoms, 240 k-points): 50 s on 16 vCPUs (AMD EPYC).", "Together these used 37 vCPU-minutes."]}}